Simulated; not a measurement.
{"series": "Ions by the loss of F from ZrFₙCl, in the gas", "what_changes": "the number of F ligands, n", "about": "These values are gathered from the members' own records, and the series may have further members that aren't given here. A pair of members is compared in the methods that have both. The methods disagree on it if two put it in opposite orders, each by more than any stated margin, and it's otherwise too close to tell if one is within that margin. Signs are counted likewise. A percentage is null where the mean size is within the margin. Agreement between methods doesn't show that they're right.", "quantities": [{"quantity": "the threshold at 0 K of dissociative attachment, with the electron on what is lost, in eV", "methods_and_checks": ["A threshold is the least energy that an electron has to bring for the parts at rest, with no barrier or resonance calculated, and a negative one means that the step gives out energy. Single points in PySCF, in a triple-zeta basis with diffuse functions (quadruple zeta for CCSD(T)), on ωB97X-D3(BJ) structures, with a shared spin–orbit shift and, unless the value is vertical, zero-point energy. A member may never have been made. Each ion has the lowest form that any start reached. Other isomers weren't searched for, and may lie lower. Thresholds of attachment aren't checked against measurements."], "members": [{"member": "e⁻ + ZrFCl → ZrCl + F⁻", "note": "The doublet of ZrCl lies too close to its quartet to be sure of its spin.", "ωB97M-V": 3.5, "PBE0-D3(BJ)": 3.43, "r²SCAN-D4": 3.47, "B2GP-PLYP-D3(BJ)": 3.54, "CCSD(T)": 3.61}, {"member": "e⁻ + ZrF2Cl → ZrFCl + F⁻", "ωB97M-V": 3.57, "PBE0-D3(BJ)": 3.52, "r²SCAN-D4": 3.6, "B2GP-PLYP-D3(BJ)": 3.54, "CCSD(T)": 3.61}, {"member": "e⁻ + ZrF3Cl → ZrF2Cl + F⁻", "ωB97M-V": 3.29, "PBE0-D3(BJ)": 3.28, "r²SCAN-D4": 3.36, "B2GP-PLYP-D3(BJ)": 3.28, "CCSD(T)": 3.32}], "agreement": {"margin": 0.05, "all methods": {"on_each_member's_sign": {"agree": 3, "disagree": 0}, "on_each_pair's_order": {"agree": 2, "disagree": 0, "too_close_to_tell": 1}}, "PBE0-D3(BJ) against ωB97M-V": {"on_each_member's_sign": {"agree": 3, "disagree": 0}, "on_each_pair's_order": {"agree": 3, "disagree": 0}, "mean_difference": -0.0433, "mean_absolute_difference_as_percent_of_the_mean_size": 1.3, "mean_absolute_difference_in_changes_between_members_as_percent_of_their_mean_size": 21.4}, "r²SCAN-D4 against ωB97M-V": {"on_each_member's_sign": {"agree": 3, "disagree": 0}, "on_each_pair's_order": {"agree": 3, "disagree": 0}, "mean_difference": 0.0233, "mean_absolute_difference_as_percent_of_the_mean_size": 1.3, "mean_absolute_difference_in_changes_between_members_as_percent_of_their_mean_size": 35.7}, "B2GP-PLYP-D3(BJ) against ωB97M-V": {"on_each_member's_sign": {"agree": 3, "disagree": 0}, "on_each_pair's_order": {"agree": 2, "disagree": 0, "too_close_to_tell": 1}, "mean_difference": 0.0, "mean_absolute_difference_as_percent_of_the_mean_size": 0.8, "mean_absolute_difference_in_changes_between_members_as_percent_of_their_mean_size": 25.0}, "CCSD(T) against ωB97M-V": {"on_each_member's_sign": {"agree": 3, "disagree": 0}, "on_each_pair's_order": {"agree": 2, "disagree": 0, "too_close_to_tell": 1}, "mean_difference": 0.06, "mean_absolute_difference_as_percent_of_the_mean_size": 1.7, "mean_absolute_difference_in_changes_between_members_as_percent_of_their_mean_size": 28.6}}}, {"quantity": "the threshold at 0 K of dissociative ionisation, in eV", "methods_and_checks": ["A threshold is the least energy that an electron has to bring for the parts at rest, with no barrier or resonance calculated, and a negative one means that the step gives out energy. Single points in PySCF, in a triple-zeta basis with diffuse functions (quadruple zeta for CCSD(T)), on ωB97X-D3(BJ) structures, with a shared spin–orbit shift and, unless the value is vertical, zero-point energy. A member may never have been made. Each ion has the lowest form that any start reached. Other isomers weren't searched for, and may lie lower. The check that follows covers only the members that are marked as within it. On 16 measured thresholds of dissociative ionisation (of halomethanes, three hydrides and three carbonyls), ωB97M-V is off by a mean of 0.25 eV (2.1%), which passes the limit of 3% that was set beforehand, as do its trends."], "members": [{"member": "e⁻ + ZrFCl → ZrCl⁺ + F + 2 e⁻", "ωB97M-V": 13.35, "PBE0-D3(BJ)": 13.28, "r²SCAN-D4": 13.43, "B2GP-PLYP-D3(BJ)": 13.35, "CCSD(T)": 13.43}, {"member": "e⁻ + ZrF2Cl → ZrFCl⁺ + F + 2 e⁻", "ωB97M-V": 14.05, "PBE0-D3(BJ)": 13.96, "r²SCAN-D4": 14.08, "B2GP-PLYP-D3(BJ)": 14.11, "CCSD(T)": 14.18}, {"member": "e⁻ + ZrF3Cl → ZrF2Cl⁺ + F + 2 e⁻", "ωB97M-V": 14.53, "PBE0-D3(BJ)": 14.4, "r²SCAN-D4": 14.49, "B2GP-PLYP-D3(BJ)": 14.56, "CCSD(T)": 14.61}], "agreement": {"margin": 0.05, "all methods": {"on_each_member's_sign": {"agree": 3, "disagree": 0}, "on_each_pair's_order": {"agree": 3, "disagree": 0}}, "PBE0-D3(BJ) against ωB97M-V": {"on_each_member's_sign": {"agree": 3, "disagree": 0}, "on_each_pair's_order": {"agree": 3, "disagree": 0}, "mean_difference": -0.0967, "mean_absolute_difference_as_percent_of_the_mean_size": 0.7, "mean_absolute_difference_in_changes_between_members_as_percent_of_their_mean_size": 5.1}, "r²SCAN-D4 against ωB97M-V": {"on_each_member's_sign": {"agree": 3, "disagree": 0}, "on_each_pair's_order": {"agree": 3, "disagree": 0}, "mean_difference": 0.0233, "mean_absolute_difference_as_percent_of_the_mean_size": 0.4, "mean_absolute_difference_in_changes_between_members_as_percent_of_their_mean_size": 10.2}, "B2GP-PLYP-D3(BJ) against ωB97M-V": {"on_each_member's_sign": {"agree": 3, "disagree": 0}, "on_each_pair's_order": {"agree": 3, "disagree": 0}, "mean_difference": 0.03, "mean_absolute_difference_as_percent_of_the_mean_size": 0.2, "mean_absolute_difference_in_changes_between_members_as_percent_of_their_mean_size": 5.1}, "CCSD(T) against ωB97M-V": {"on_each_member's_sign": {"agree": 3, "disagree": 0}, "on_each_pair's_order": {"agree": 3, "disagree": 0}, "mean_difference": 0.0967, "mean_absolute_difference_as_percent_of_the_mean_size": 0.7, "mean_absolute_difference_in_changes_between_members_as_percent_of_their_mean_size": 4.2}}}, {"quantity": "the threshold at 0 K of dissociative attachment, with the electron on what remains, in eV", "methods_and_checks": ["A threshold is the least energy that an electron has to bring for the parts at rest, with no barrier or resonance calculated, and a negative one means that the step gives out energy. Single points in PySCF, in a triple-zeta basis with diffuse functions (quadruple zeta for CCSD(T)), on ωB97X-D3(BJ) structures, with a shared spin–orbit shift and, unless the value is vertical, zero-point energy. A member may never have been made. Each ion has the lowest form that any start reached. Other isomers weren't searched for, and may lie lower. Thresholds of attachment aren't checked against measurements."], "members": [{"member": "e⁻ + ZrFCl → ZrCl⁻ + F", "note": "In the reference determinant of B2GP-PLYP-D3(BJ), ZrCl⁻ is a mixture of spins (⟨S²⟩ is 2.22, against 2.00 for a pure triplet), which makes B2GP-PLYP-D3(BJ) less sure.", "ωB97M-V": 5.7, "PBE0-D3(BJ)": 5.71, "r²SCAN-D4": 5.86, "B2GP-PLYP-D3(BJ)": 5.81, "CCSD(T)": 5.66}, {"member": "e⁻ + ZrF2Cl → ZrFCl⁻ + F", "note": "The methods disagree on the spin of ZrFCl⁻: the quartet is lower in r²SCAN-D4, by up to 0.04 eV. The relaxed ZrFCl⁻ is taken as the doublet in every method.", "ωB97M-V": 5.56, "PBE0-D3(BJ)": 5.65, "r²SCAN-D4": 5.92, "B2GP-PLYP-D3(BJ)": 5.59, "CCSD(T)": 5.53}, {"member": "e⁻ + ZrF3Cl → ZrF2Cl⁻ + F", "ωB97M-V": 5.47, "PBE0-D3(BJ)": 5.49, "r²SCAN-D4": 5.71, "B2GP-PLYP-D3(BJ)": 5.5, "CCSD(T)": 5.42}], "agreement": {"margin": 0.05, "all methods": {"on_each_member's_sign": {"agree": 3, "disagree": 0}, "on_each_pair's_order": {"agree": 2, "disagree": 1}}, "PBE0-D3(BJ) against ωB97M-V": {"on_each_member's_sign": {"agree": 3, "disagree": 0}, "on_each_pair's_order": {"agree": 3, "disagree": 0}, "mean_difference": 0.04, "mean_absolute_difference_as_percent_of_the_mean_size": 0.7, "mean_absolute_difference_in_changes_between_members_as_percent_of_their_mean_size": 34.8}, "r²SCAN-D4 against ωB97M-V": {"on_each_member's_sign": {"agree": 3, "disagree": 0}, "on_each_pair's_order": {"agree": 2, "disagree": 1}, "mean_difference": 0.253, "mean_absolute_difference_as_percent_of_the_mean_size": 4.5, "mean_absolute_difference_in_changes_between_members_as_percent_of_their_mean_size": 87.0}, "B2GP-PLYP-D3(BJ) against ωB97M-V": {"on_each_member's_sign": {"agree": 3, "disagree": 0}, "on_each_pair's_order": {"agree": 3, "disagree": 0}, "mean_difference": 0.0567, "mean_absolute_difference_as_percent_of_the_mean_size": 1.0, "mean_absolute_difference_in_changes_between_members_as_percent_of_their_mean_size": 34.8}, "CCSD(T) against ωB97M-V": {"on_each_member's_sign": {"agree": 3, "disagree": 0}, "on_each_pair's_order": {"agree": 3, "disagree": 0}, "mean_difference": -0.04, "mean_absolute_difference_as_percent_of_the_mean_size": 0.7, "mean_absolute_difference_in_changes_between_members_as_percent_of_their_mean_size": 8.7}}}]}